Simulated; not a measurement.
{"formula": "C9H8CuN4O3", "space_group": "P-1", "property": "refractive index and optical absorption", "method": {"name": "r²SCAN+rVV10 by independent particles, moved to HSE06's gap, without excitons, local fields, phonons or spin–orbit coupling", "program": "dft", "known_error": "We have no test on magnets, and in our tests on 54 other crystals with direct gaps over 1.2 eV, it missed the refractive index measured below the gap by 3% on average."}, "notes": ["The onsets share the error of HSE06's gap. In our tests on nine magnetic oxides of copper, HSE06's gap was always wider than the measured one, by 1.4 eV on average.", "Coordinates of k are in the reciprocal axes of the conventional cell.", "The remaining notes are on the crystal's structure and ground state.", "r²SCAN makes azides too stable beside N₂. So an azide can seem stable though the real one would release energy by giving off N₂.", "Without a U, the gap in r²SCAN+rVV10 of a compound with moments on an open d shell can be several times too narrow.", "r²SCAN+rVV10 can choose the wrong magnetic order, or give one to a crystal that really has none."], "caution": "Some of these results are doubtful; see the notes after them.", "structure": {"cell": {"a": 6.203, "b": 8.555, "c": 10.511, "alpha": 101.64, "beta": 96.11, "gamma": 104.63}, "sites": [["Cu", "1a", 0, 0, 0], ["Cu", "1d", 0.5, 0, 0], ["C", "2i", 0.0516, 0.5656, 0.7395], ["C", "2i", 0.0883, 0.7368, 0.4439], ["C", "2i", 0.1258, 0.73, 0.8379], ["C", "2i", 0.1347, 0.3627, 0.5718], ["C", "2i", 0.1602, 0.8876, 0.5429], ["C", "2i", 0.1704, 0.5339, 0.2774], ["C", "2i", 0.204, 0.5131, 0.6644], ["C", "2i", 0.2416, 0.6864, 0.3676], ["C", "2i", 0.3296, 0.3144, 0.9206], ["O", "2i", 0.0286, 0.2105, 0.1235], ["O", "2i", 0.2735, 0.1377, 0.8909], ["O", "2i", 0.336, 0.794, 0.8721], ["N", "2i", 0.2164, 0.0078, 0.6259], ["N", "2i", 0.2595, 0.9682, 0.1147], ["N", "2i", 0.3018, 0.0452, 0.2284], ["N", "2i", 0.3394, 0.1151, 0.3369], ["H", "2i", 0.2482, 0.3206, 0.5104], ["H", "2i", 0.1778, 0.3569, 0.9104], ["H", "2i", 0.2474, 0.0955, 0.7949], ["H", "2i", 0.2851, 0.489, 0.2186], ["H", "2i", 0.3748, 0.5933, 0.6778], ["H", "2i", 0.4169, 0.3594, 0.022], ["H", "2i", 0.4128, 0.7661, 0.3812], ["H", "2i", 0.4419, 0.363, 0.8557]], "relaxed_in": "r²SCAN+rVV10", "starting_structure": "a measured one from the Crystallography Open Database"}, "values": {"refractive_index_at_long_wavelengths": 1.74, "electronic_permittivity": 3.04, "refractive_index_at_589_nm": 1.78, "refractive_index_at_589_nm_by_polarisation": {"at 32° from b": 1.54, "at 17° from a": 1.73, "at 46° from c": 2.05}, "birefringence_at_long_wavelengths": 0.467, "birefringence_at_589_nm": 0.509, "abbe_number": 24, "onset_of_direct_absorption_at_1_per_μm_eV": 3.43, "onset_above_band_gap_eV": 0.13, "onset_of_direct_absorption_at_10_per_μm_eV": 4.03, "direct_absorption_at_589_nm_per_μm": 0, "efficiency_of_an_ideal_solar_cell_0.5_μm_thick_by_direct_absorption_percent": 0.8}, "ground_state": {"method": "r²SCAN+rVV10", "program": "dft", "energy_above_hull_meV_per_atom": 319, "magnetic_order": "ferromagnetic", "kind_of_order_is_decided_in_this_method": false}, "notes_on_the_results": {"notes": ["Every transition is moved up by 2.06 eV, which makes the least direct gap 3.40 eV, as in HSE06. The band gap in HSE06 is 3.30 eV, and without a phonon or the flip of a spin nothing is absorbed between the two.", "The transition across r²SCAN+rVV10's least direct gap, at the zone-boundary point k = (0, 0.5, 0), is forbidden or nearly so: its Kane energy 2|p|²/m is under 0.01 eV. The first transition at that point whose mean Kane energy is 1 eV or more lies 1.25 eV higher.", "Some polarisation reaches 1 per μm at 3.40 eV, and at 4.40 eV all of them do, a spread of 1.00 eV. The first polarisation lies at 3° from a and the last at 23° from b, 82° apart. In between, the strongest absorption falls back to 0.00 per μm, at 3.92 eV.", "Up to 10 eV, the mean ε₂, smoothed, has peaks of 0.94 at 4.1 eV, 0.96 at 4.7 eV, 4.8 at 6.2 eV and 4.8 at 7.6 eV.", "The shift exceeds the gap that it corrects, so the strength of the absorption near the edge is uncertain. Where that absorption is strong, the index is uncertain too, even at long wavelengths. In a magnet one shift for all transitions is crude, and those within an ion's own shell, which colour many such crystals, are missing. Local fields would lower the index and the absorption most for light polarised perpendicular to its chains.", "The remaining notes are on the crystal's structure and ground state.", "Its volume ends 7% smaller than in the measured structure from which it began. The calculation leaves out thermal and zero-point expansion.", "The magnetic order is undecided, since the lowest states are too close to rank with confidence."]}, "run_times": {"this_property": ["HSE06 single point with band energies (50 atoms, 18 k-points, bands at 7 k-points, spin-polarised): 82 s on 32 vCPUs (AMD EPYC).", "r²SCAN+rVV10 single point with independent-particle optics, 2 runs (50 atoms, 84 k-points, spin-polarised): 2.2 min (1 k-point for the optics, 61 empty bands) and 38 min (124 empty bands) on 16 vCPUs (AMD EPYC).", "Together these used 12 vCPU-hours."]}}